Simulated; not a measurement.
{"material": "amorphous Ga₂₃Te₇₇", "nominal_atomic_percent": {"Ga": 23.0, "Te": 77.0}, "how_its_cells_were_made": "A learned potential (a NEP) cooled 6 melts of about 100 atoms (starting temperature 1200 K) at 0.7 K/ps, under 0.3 GPa, and another, PET-MAD, annealed them. VASP, in r²SCAN+rVV10 without spin, then relaxed each glass's atoms and volume at 0 K. The melts were cooled under a load, which was chosen to bring six trial glasses near their measured densities. So fast a quench leaves more disorder than a real glass has, and the composition may really crystallise or unmix.", "cell": "Number 1 of 6. One cell's values scatter about the glass's.", "atoms_in_the_cell": {"Ga": 22, "Te": 75}, "structure": {"method": "A learned potential's quench, last relaxed in r²SCAN+rVV10 by our DFT code.", "cubic_cell_side_angstrom": 15.049, "positions_angstrom": {"Ga": [[7.37, 8.47, 0.07], [12.01, 10.1, 11.97], [3.49, 0.94, 11.51], [13.24, 13.08, 10.19], [1.37, 7.32, 0.01], [5.87, 11.15, 12.36], [0.94, 3.08, 7.02], [8.63, 8.83, 10.77], [12.74, 3.98, 9.75], [5.61, 3.3, 9.46], [1.55, 7.87, 3.89], [8.18, 2.98, 1.28], [10.4, 11.71, 8.54], [4.85, 5.1, 0.51], [13.84, 13.2, 1.15], [8.94, 0.42, 3.41], [14.34, 4.55, 3.38], [3.66, 6.08, 7.16], [11.93, 1.72, 1.84], [3.3, 8.96, 9.5], [4.28, 14.08, 14.77], [6.99, 6.18, 2.88]], "Te": [[5.94, 3.68, 2.52], [14.75, 4.65, 12.86], [3.61, 3.53, 11.18], [10.87, 11.0, 0.68], [3.97, 14.76, 9.19], [10.05, 2.92, 3.23], [9.17, 6.83, 1.33], [14.01, 3.13, 1.19], [5.71, 0.33, 12.99], [7.43, 13.27, 12.18], [1.12, 5.65, 6.81], [9.71, 11.23, 11.05], [14.0, 11.77, 12.39], [6.64, 8.58, 12.55], [10.74, 1.11, 14.64], [1.49, 12.38, 8.35], [5.0, 3.81, 6.83], [7.23, 0.9, 5.3], [4.81, 11.81, 3.15], [11.76, 4.78, 7.53], [0.73, 14.47, 5.74], [0.1, 2.71, 9.54], [1.36, 13.56, 1.86], [7.59, 10.4, 3.38], [12.37, 8.5, 9.92], [2.23, 4.89, 0.81], [0.2, 14.69, 9.54], [5.87, 4.46, 13.24], [13.56, 10.63, 1.39], [2.36, 0.8, 15.03], [0.45, 1.04, 3.4], [7.28, 13.28, 6.13], [1.79, 9.24, 1.71], [8.55, 4.69, 14.37], [9.82, 2.87, 7.05], [5.05, 10.95, 9.72], [10.06, 6.83, 4.98], [1.2, 0.18, 12.52], [10.83, 8.85, 13.93], [3.06, 1.74, 6.28], [6.45, 0.86, 9.16], [9.79, 14.37, 8.61], [7.53, 10.99, 0.7], [1.92, 5.18, 3.73], [7.18, 8.89, 8.51], [12.94, 11.54, 8.14], [13.18, 6.85, 3.04], [11.32, 14.72, 10.88], [12.71, 14.59, 3.23], [10.38, 6.92, 11.04], [4.66, 12.56, 5.8], [2.71, 12.23, 10.98], [11.35, 0.59, 6.67], [4.61, 6.77, 9.47], [14.29, 8.33, 5.07], [13.98, 6.9, 14.18], [3.75, 8.33, 5.54], [10.24, 9.1, 3.16], [11.61, 3.57, 12.04], [14.82, 5.66, 10.26], [1.91, 9.53, 7.33], [5.29, 14.37, 2.14], [13.94, 2.7, 5.3], [12.62, 13.93, 13.92], [0.77, 12.11, 4.29], [8.97, 10.31, 6.91], [3.77, 11.63, 13.91], [7.79, 4.73, 9.85], [9.13, 2.61, 11.12], [2.95, 7.42, 12.95], [7.37, 6.63, 5.39], [8.2, 0.35, 0.77], [5.23, 7.59, 1.44], [1.52, 9.2, 11.44], [10.23, 13.21, 3.49]]}}, "density": {"method": "The volume that VASP's r²SCAN+rVV10 gave after the learned potential's quench.", "known_error": "It was about 4% under the measured density in 32 chalcogenide glasses and films.", "g_per_cm3": 5.41}, "thermal_conductivity": {"method": "Calculated by the harmonic theory of Allen and Feldman, in r²SCAN+rVV10 without spin, by our plane-wave PAW DFT code. That relaxed the cell's atoms again at its volume, to 0.003 eV/Å, and found its force constants by perturbation theory, at 420 eV and Γ. They were interpolated to 4×4×4 wavevectors. The long-ranged forces of the Born charges are left out in this cell, where the filled and empty levels at that k-point, which may be a defect's, lie within 0.5 eV, and the levels there are smeared by 0.05 eV. A mode's diffusivity sums its couplings to the others by the heat flux, and we gave that sum's delta function a Gaussian's standard deviation of 0.3 meV, which is four spacings of the lower half of the modes. The modes have Bose–Einstein statistics, and the structure is frozen at every temperature. Anharmonicity, the long free paths of sound waves, any electrons' heat and a film's interfaces are left out.", "known_error": "It usually reads low, and it failed its check on changes. For about 35 chalcogenide glasses and films at room temperature, it gave a median of about 0.75 of the measured value, and 0.6 to 1.15 for eight in ten. Most bulk selenides read about 0.7, as did Ge₂Sb₂Te₅, the best-measured film, while one laboratory's films and two Te-rich glasses mostly read high. It followed the changes among bulk Ge–Ga–Se glasses, but among like tellurides it did worse than assuming none. Other temperatures are unchecked, and many such glasses soften or crystallise below 600 K.", "at_300_k_w_per_m_k": 0.112, "along_x_y_and_z_at_300_k_w_per_m_k": [0.106, 0.114, 0.114], "by_temperature_w_per_m_k": {"100 K": 0.105, "150 K": 0.109, "200 K": 0.11, "250 K": 0.111, "300 K": 0.112, "400 K": 0.112, "500 K": 0.112, "600 K": 0.112}}, "run_times": ["r²SCAN+rVV10 relaxation, perturbation theory and Allen–Feldman sums in our DFT code (97 atoms): 4,560 s on 16 vCPUs (AMD EPYC)."]}